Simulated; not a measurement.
{"series": "Si2H6* → SiH3SiH2* + H* on Rh(211)", "what_changes": "the layer that covers the face", "about": "These values are gathered from the members' own records, and the series may have further members that aren't given here. A pair of members is compared in the methods that have both. The methods disagree on it if two put it in opposite orders, each by more than any stated margin, and it's otherwise too close to tell if one is within that margin. Signs are counted likewise. A percentage is null where the mean size is within the margin. Agreement between methods doesn't show that they're right.", "quantities": [{"quantity": "the top above the free molecule, in eV", "methods_and_checks": ["Plane-wave PAW DFT. rev-vdW-DF2 made the structures and vibrations, from starts that learned potentials proposed, and r²SCAN+rVV10, optB88-vdW and RPBE are single points on those structures. optB88-vdW is close kin to rev-vdW-DF2, so their agreement shows little. RPBE has no dispersion, so it binds large fragments too weakly, to the slab and to each other. A star marks what is adsorbed. Energies are electronic, with no zero-point energy unless they say so. PET-MAD ran with D3 dispersion. A covered cell keeps its whole layer, and no barrier to getting through that is counted. Against 15 barriers of small molecules on Ru, Rh, Ir and NiAl, derived from measurements (three are those of functionals that match molecular beams, one of them RPBE), the mean absolute error was 0.41 eV (46% of the mean size) in rev-vdW-DF2, 0.50 (55%) in r²SCAN+rVV10, 0.35 (39%) in optB88-vdW and 0.16 (18%) in RPBE. On average rev-vdW-DF2 put the 7 from the gas 0.56 eV (77%) too low, the 5 splittings on the surface 0.29 eV (31%) too low and the 3 recombinations 0.28 eV (22%) too high. In rev-vdW-DF2, 29 differences between them of over 0.2 eV (0.87 on average) were 58% off, and 86% had the right sign. So rev-vdW-DF2 missed our pass mark (0.2 eV and 25%, with differences under 50% off and 85% right in sign). RPBE met it. Trends between faces are barely tested. No measured case had a halogen, a precursor or a large ligand, or was on Mo or a silicide. That check is of clean faces. Among spectators only two values were checked, water's binding among O on Ru and CO's barrier to burning among O on Rh (with 0.44 of a layer, against the measured 0.5), and the mean absolute error was 0.18 eV (20% of the mean size) in rev-vdW-DF2, 0.33 (37%) in r²SCAN+rVV10, 0.18 (21%) in optB88-vdW and 0.27 (30%) in RPBE. These are too few for a pass."], "members": [{"member": "acac*, 3 in the cell, or 1.7 a nm² (acac is acetylacetonate, C5H7O2)", "note": "On the lowest proposed path DFT couldn't converge this step's saddle, so the barrier is only an estimate, which may be too high or too low. Its own record lists doubts.", "r²SCAN+rVV10": 1.46, "optB88-vdW": 1.43, "RPBE": 2.4}, {"member": "hfac*, 3 in the cell, or 1.7 a nm² (hfac is hexafluoroacetylacetonate, C5HO2F6)", "note": "The saddle's mode hardly changes the reacting Si–H distance, so it's mainly another motion, such as a turn, a slide or an approach to the slab. Its own record lists doubts. ", "rev-vdW-DF2": -0.21, "r²SCAN+rVV10": -0.38, "optB88-vdW": -0.3, "RPBE": 1.09}, {"member": "Cl*, 6 in the cell, or 5.6 a nm²", "note": "The saddle's mode hardly changes the reacting Si–H distance, so it's mainly another motion, such as a turn, a slide or an approach to the slab. Its own record lists doubts.", "rev-vdW-DF2": -0.23, "r²SCAN+rVV10": -0.29, "optB88-vdW": -0.35, "RPBE": 0.48}]}]}